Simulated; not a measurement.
{"formula": "Ta3Sb", "space_group": "Pm-3n", "property": "pair of antisites", "of": {"defect": "Sb and Ta on each other's sites", "charge": 0}, "method": {"name": "r²SCAN supercell, relaxed in a fixed cell", "program": "dft", "known_error": "It wasn't checked against measurement; in our tests larger cells changed it by up to 0.52 eV, and may change it by more where the two atoms aren't neighbours or leave their sites."}, "notes": ["Two nearby atoms of unlike elements, from among Sb and Ta, were exchanged in a supercell of 64 atoms that repeats every 10.5 Å, and all atoms were relaxed in the fixed cell.", "The values leave out spin–orbit coupling."], "structure": {"cell": {"a": 5.27}, "sites": [["Ta", "6c", 0.25, 0, 0.5], ["Sb", "2a", 0, 0, 0]], "relaxed_in": "r²SCAN", "starting_structure": "a measured one from the Crystallography Open Database"}, "values": {"energy_to_exchange_two_nearby_atoms_eV": 2.27}, "ground_state": {"method": "r²SCAN", "program": "dft", "energy_above_hull_meV_per_atom": 0, "magnetic_order": "none"}, "notes_on_the_results": {"notes": ["The pair is Sb–Ta (2.95 Å), whose exchange takes 2.27 eV.", "The mean distance to the atoms that were nearest to each site goes from 2.95 to 2.92 Å with Ta on Sb's site (11 Ta and 1 Sb, which end at 2.73 to 3.07 Å) and from 2.84 to 2.92 Å with Sb on Ta's site (3 Ta and 3 Sb, which end at 2.65 to 3.30 Å). Those atoms are each site's nearest before the swap, and needn't be so afterwards.", "A learned potential (PET-OMat) gave DFT its first guess, and found no other low minimum by pushing the atoms around this pair, leaving aside any in which it goes back."]}, "run_times": {"this_property": ["The learned potential PET-OMat, relaxations of a supercell with an antisite pair (64 atoms, 1 defect position): 21 s on 16 vCPUs (Intel Xeon).", "r²SCAN relaxation in a fixed cell, 2 runs (64 atoms, 3×3×3 k-mesh): 1.9 min (4 steps) and 2.0 min (5 steps) on 16 vCPUs (AMD EPYC).", "r²SCAN single point, 3 runs (64 atoms): from 2.2 min (3×3×3 k-mesh, spin-polarised) to 3.4 min (128 k-points) on 16 vCPUs (AMD EPYC), summing to 8.3 min.", "r²SCAN single point, 2 runs (8 atoms): 9 s (6×6×6 k-mesh) and 14 s (1,024 k-points) on 4 vCPUs (AMD EPYC).", "Together these used 3.4 vCPU-hours.", "Its runs, timed or not, include those on the perfect crystal."]}}